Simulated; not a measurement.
{"material": "amorphous SiO₂/largely crystalline HfO₂ with an oxide layer of 75% Ho and 25% Ce", "family": "dipole layers between amorphous silica and largely crystalline hafnia", "design": {"dopant": "Ho", "codopant": "Ce", "share": 25}, "added_cations_1e14_per_cm2": {"Ce": 1.81, "Ho": 5.44}, "method": "Learned potentials made this structure. NEP89 quenched the two films, and PET-MAD relaxed them, and then, with every mass set to 25 u, melted the middle of the stack at 5000 K, held it at 3200 K for 4.5 ps, cooled it to 1400 K in 9 ps and then to 100 K, and relaxed it. r²SCAN in our DFT code at 500 eV (PAW, Γ point, dipole correction) then relaxed it for up to 12 steps, towards 0.12 eV/Å. Atoms tagged 0 stayed where the potentials put them, and those tagged 2 moved as one body. The undoped stacks' and crystalline oxides' values were calculated beforehand in our DFT code, with the same PAW files. A threshold shift is the vacuum step of a blank, which is the same stack with a layer of HfO₂, less this stack's. The learned potential is poor for open 4f shells, so it melted Y in place of Ho, and only the DFT relaxation tells the two apart. There Ho is trivalent, with its 4f electrons held in the core, so their levels are left out of the gap.", "check_against_measurements": "This method missed its check: for six elements, differences between mean shifts were 0.32 V off, where 0.25 was allowed and predicting no change gives 0.44. That supports a large change's direction, and not its size. The other quantities are unchecked. No measured shift was compared for Ce. No measured shift was compared for Ho.", "limits": "There is no silicon channel, gate metal or fixed charge, and the layer was put at the interface by hand. The potentials have no explicit long-range electrostatics. PET-MAD's energies favour large dipoles more than r²SCAN's do, so it probably exaggerates differences between layers. The slab's free faces can set its gap. The melt's height is fixed by an assumed volume for each oxide, which the added thickness mostly repeats.", "note": "This is one small glass. Its step scatters from glass to glass by 0.6 to 1.2 V, depending on the layer, so only the mean of many is a prediction. A state's shares are as our DFT code divides it among the atoms, and another division would give other shares.", "caution": "Some of these results are doubtful; see the notes after them.", "zero_of_the_shifts": "The blank only adds HfO₂ to HfO₂, which should shift nothing, yet its vacuum step lies 0.26 ± 0.05 V from that of the stack with no layer, for an unknown cause. So the zero of these shifts is unsure by about that much, and those from the blank were mostly more negative than the measured ones.", "threshold_shift_of_all_cells_V": {"mean": -0.411, "standard_error": 0.067, "cells": 126, "mean_from_the_stack_with_no_layer": -0.133}, "r2SCAN": {"vacuum_step_hafnia_less_silica_eV": -1.019, "slab_gap_eV": 1.629, "highest_filled_state_shares": {"O": 0.84, "Si": 0.0, "Hf": 0.01, "Ho": 0.02, "Ce": 0.12}, "lowest_empty_state_shares": {"O": 0.04, "Si": 0.0, "Hf": 0.0, "Ho": 0.0, "Ce": 0.96}, "threshold_shift_V": -0.333, "largest_force_left_eV_per_angstrom": 0.126, "dopants": {"Ce": {"effective_coordination_number": 5.08, "oxygen_bond_angstrom": 2.258, "share_of_its_oxygens_on_Si": 0.2, "share_of_its_oxygens_on_Hf": 0.6}, "Ho": {"effective_coordination_number": 5.45, "oxygen_bond_angstrom": 2.251, "share_of_its_oxygens_on_Si": 0.21, "share_of_its_oxygens_on_Hf": 0.68}}, "Si_O_Si_bridges": 45, "oxygens_on_one_Si": 6, "O_O_bonds": 0}, "structure_from_the_learned_potentials": {"cell_angstrom": [10.5, 10.5, 29.0], "elements": "O O O O Si O O Si O Si O Si O O O O O Si Si O O Si Si Si O Si O O O Si O O O Si Si O O O Si O Si O O Si O Si O O Si O O O O O Si O O O O O O Si O Si Si O O O Si O O Si O O Hf O O O O O Hf O Hf Hf O O O Hf Hf O Hf Hf O O Hf Hf O O O O O O O O O Hf O O Hf Hf O O O O O O O Hf O O O Hf Hf Hf O Hf Hf O O O Hf O O O Hf O O O Hf O Hf O Hf O O O O O Ho Ho O Ho O O Ce O O O O Ho Ho O Ho Ce O", "tags": "111010101100111010101010011111110101000001110000000000011001110011110001112212122212112122222111111122121221212212112121112111222212211221112122111111111111111111111", "positions_angstrom": [[1.758, 4.154, 11.01], [7.823, 8.136, 9.898], [9.734, 4.042, 10.987], [5.884, 2.443, 5.576], [0.542, 3.097, 11.169], [0.564, 1.267, 5.491], [7.377, 2.125, 12.591], [8.22, 1.629, 8.376], [8.811, 5.855, 9.239], [2.455, 5.426, 10.343], [4.979, 0.571, 7.341], [3.121, 4.092, 7.759], [6.728, 8.046, 12.452], [0.437, 8.756, 9.832], [0.906, 7.49, 12.14], [8.508, 2.124, 5.336], [9.266, 8.966, 11.906], [9.2, 8.319, 5.953], [1.642, 8.004, 9.047], [8.0, 7.351, 5.347], [5.493, 0.521, 10.058], [5.835, 0.018, 8.594], [8.035, 7.967, 11.52], [1.862, 1.843, 8.853], [3.276, 1.653, 5.707], [4.552, 7.842, 9.081], [7.961, 2.047, 9.954], [3.426, 4.843, 9.186], [1.007, 3.293, 15.615], [2.324, 7.086, 12.831], [7.206, 4.366, 10.979], [1.494, 6.445, 9.532], [7.012, 6.582, 7.624], [8.646, 5.156, 10.678], [3.934, 6.487, 6.246], [3.108, 8.513, 9.577], [9.583, 1.3, 7.573], [5.411, 6.386, 5.551], [4.66, 1.943, 6.526], [0.157, 7.94, 5.304], [6.974, 6.236, 6.023], [1.262, 10.083, 11.856], [3.195, 1.799, 9.763], [7.02, 2.696, 11.158], [1.915, 0.639, 7.761], [9.534, 1.0, 5.969], [1.792, 3.168, 7.891], [2.84, 7.321, 5.386], [8.152, 7.243, 8.584], [7.395, 0.229, 8.188], [2.162, 9.77, 5.5], [4.149, 7.168, 7.687], [7.429, 4.682, 5.704], [3.195, 5.057, 6.471], [1.643, 8.293, 5.883], [3.8, 0.582, 11.989], [5.195, 6.888, 10.16], [9.048, 9.944, 5.702], [7.467, 2.858, 7.618], [8.48, 6.378, 11.75], [5.334, 2.734, 11.11], [2.669, 10.154, 12.661], [4.41, 3.12, 7.615], [1.981, 0.748, 6.116], [4.393, 1.45, 10.76], [0.646, 2.007, 9.933], [5.604, 8.952, 8.617], [0.621, 2.431, 12.609], [7.337, 3.072, 6.01], [9.196, 7.953, 7.556], [1.437, 8.235, 7.48], [0.316, 8.837, 11.442], [4.158, 3.694, 16.19], [9.346, 8.855, 17.985], [2.281, 0.682, 23.268], [0.528, 7.08, 23.692], [7.606, 0.829, 19.726], [2.284, 9.928, 21.684], [2.832, 1.132, 18.454], [5.782, 9.936, 21.681], [9.28, 0.683, 23.266], [5.781, 7.408, 21.881], [9.327, 4.864, 19.533], [5.781, 0.685, 23.265], [7.512, 3.482, 20.041], [7.158, 2.645, 16.054], [5.781, 2.158, 21.875], [7.526, 2.29, 18.224], [7.532, 8.522, 22.164], [7.532, 4.64, 23.637], [5.781, 5.935, 23.269], [0.533, 3.268, 22.166], [4.032, 4.639, 23.641], [5.734, 8.778, 18.005], [9.246, 10.18, 19.552], [9.636, 9.961, 16.21], [9.486, 6.214, 17.921], [2.19, 6.286, 17.83], [3.962, 6.132, 19.832], [9.485, 0.927, 14.65], [0.531, 4.638, 23.638], [9.282, 7.404, 21.872], [7.544, 8.814, 20.003], [7.534, 7.082, 23.691], [2.347, 8.85, 18.045], [7.532, 3.272, 22.164], [2.281, 7.401, 21.878], [9.197, 3.471, 18.074], [4.03, 8.52, 22.168], [0.505, 7.474, 18.258], [7.532, 9.89, 23.639], [0.53, 9.887, 23.635], [0.567, 6.113, 19.834], [2.281, 2.151, 21.877], [5.979, 3.692, 18.065], [4.05, 9.063, 19.98], [4.029, 7.081, 23.696], [5.817, 4.969, 19.624], [9.282, 2.154, 21.877], [0.53, 8.75, 19.97], [7.189, 6.789, 15.971], [2.213, 4.957, 19.596], [4.031, 3.271, 22.166], [4.083, 7.512, 18.302], [3.097, 8.581, 12.999], [2.157, 10.151, 19.592], [2.281, 5.931, 23.27], [5.781, 4.686, 21.683], [4.03, 1.831, 23.692], [4.032, 9.889, 23.641], [4.124, 2.647, 18.036], [7.53, 1.832, 23.69], [9.279, 9.931, 21.681], [4.078, 3.508, 19.927], [5.924, 10.074, 19.527], [9.282, 4.681, 21.68], [0.531, 1.829, 23.696], [0.566, 3.574, 20.017], [0.77, 1.735, 14.492], [0.447, 0.764, 19.586], [9.281, 5.934, 23.264], [5.565, 1.166, 18.301], [0.532, 8.517, 22.163], [2.283, 4.68, 21.685], [5.583, 6.136, 17.913], [0.545, 8.412, 16.095], [3.15, 6.17, 11.679], [7.56, 5.982, 19.743], [0.59, 2.268, 17.943], [5.707, 6.004, 12.003], [2.214, 6.355, 14.219], [6.113, 4.721, 15.996], [7.754, 9.634, 15.439], [9.062, 0.847, 17.635], [5.98, 8.124, 14.972], [5.469, 5.878, 14.108], [4.702, 9.792, 15.054], [2.28, 0.365, 14.057], [2.289, 3.73, 17.982], [2.403, 4.959, 15.966], [7.566, 7.39, 18.09], [3.925, 7.552, 16.226], [7.334, 1.172, 14.551], [2.608, 9.221, 15.769], [0.96, 0.553, 16.29]]}, "structure_after_r2SCAN": {"cell_angstrom": [10.5, 10.5, 29.0], "elements": "O O O O Si O O Si O Si O Si O O O O O Si Si O O Si Si Si O Si O O O Si O O O Si Si O O O Si O Si O O Si O Si O O Si O O O O O Si O O O O O O Si O Si Si O O O Si O O Si O O Hf O O O O O Hf O Hf Hf O O O Hf Hf O Hf Hf O O Hf Hf O O O O O O O O O Hf O O Hf Hf O O O O O O O Hf O O O Hf Hf Hf O Hf Hf O O O Hf O O O Hf O O O Hf O Hf O Hf O O O O O Ho Ho O Ho O O Ce O O O O Ho Ho O Ho Ce O", "tags": "111010101100111010101010011111110101000001110000000000011001110011110001112212122212112122222111111122121221212212112121112111222212211221112122111111111111111111111", "positions_angstrom": [[1.793, 4.212, 10.967], [7.861, 8.171, 9.877], [9.759, 4.088, 10.967], [5.884, 2.443, 5.576], [0.578, 3.165, 11.101], [0.564, 1.267, 5.491], [7.38, 2.117, 12.586], [8.22, 1.629, 8.376], [8.808, 5.862, 9.235], [2.507, 5.48, 10.318], [4.979, 0.571, 7.341], [3.121, 4.092, 7.759], [6.75, 8.121, 12.395], [0.493, 8.807, 9.844], [0.987, 7.536, 12.152], [8.508, 2.124, 5.336], [9.313, 8.97, 11.904], [9.2, 8.319, 5.953], [1.673, 8.032, 9.046], [8.0, 7.351, 5.347], [5.511, 0.543, 10.043], [5.835, 0.018, 8.594], [8.068, 8.01, 11.49], [1.862, 1.843, 8.853], [3.276, 1.653, 5.707], [4.58, 7.844, 9.071], [7.977, 2.065, 9.951], [3.453, 4.867, 9.16], [1.199, 3.496, 15.516], [2.43, 7.154, 12.811], [7.224, 4.371, 11.001], [1.516, 6.476, 9.514], [7.012, 6.582, 7.624], [8.644, 5.172, 10.673], [3.934, 6.487, 6.246], [3.145, 8.529, 9.57], [9.583, 1.3, 7.573], [5.411, 6.386, 5.551], [4.66, 1.943, 6.526], [0.157, 7.94, 5.304], [6.974, 6.236, 6.023], [1.274, 10.128, 11.901], [3.201, 1.826, 9.747], [7.031, 2.698, 11.16], [1.915, 0.639, 7.761], [9.534, 1.0, 5.969], [1.792, 3.168, 7.891], [2.84, 7.321, 5.386], [8.152, 7.243, 8.584], [7.395, 0.229, 8.188], [2.162, 9.77, 5.5], [4.149, 7.168, 7.687], [7.429, 4.682, 5.704], [3.195, 5.057, 6.471], [1.643, 8.293, 5.883], [3.833, 0.591, 11.926], [5.255, 6.889, 10.125], [9.048, 9.944, 5.702], [7.467, 2.858, 7.618], [8.438, 6.4, 11.733], [5.35, 2.761, 11.077], [2.714, 10.199, 12.64], [4.41, 3.12, 7.615], [1.981, 0.748, 6.116], [4.414, 1.483, 10.727], [0.639, 2.036, 9.908], [5.624, 8.953, 8.596], [0.7, 2.507, 12.53], [7.337, 3.072, 6.01], [9.196, 7.953, 7.556], [1.437, 8.235, 7.48], [0.367, 8.866, 11.454], [4.453, 3.8, 16.024], [9.687, 9.05, 17.841], [2.631, 0.957, 23.072], [0.879, 7.355, 23.496], [7.943, 1.074, 19.588], [2.635, 10.203, 21.488], [3.241, 1.152, 18.021], [6.132, 10.211, 21.484], [9.63, 0.958, 23.07], [6.132, 7.684, 21.685], [9.65, 5.124, 19.323], [6.131, 0.96, 23.069], [7.844, 3.76, 19.85], [7.396, 2.772, 15.943], [6.131, 2.434, 21.679], [7.832, 2.512, 18.062], [7.882, 8.797, 21.968], [7.882, 4.915, 23.441], [6.131, 6.21, 23.073], [0.883, 3.543, 21.97], [4.383, 4.914, 23.445], [6.086, 8.971, 17.825], [9.584, 10.424, 19.377], [9.924, 10.15, 16.079], [9.85, 6.44, 17.691], [2.581, 6.471, 17.612], [4.304, 6.377, 19.667], [9.641, 1.09, 14.575], [0.881, 4.913, 23.441], [9.632, 7.679, 21.675], [7.908, 9.05, 19.801], [7.884, 7.357, 23.495], [2.653, 9.009, 17.984], [7.882, 3.547, 21.967], [2.631, 7.676, 21.682], [9.497, 3.716, 17.883], [4.38, 8.795, 21.972], [0.861, 7.705, 18.054], [7.882, 10.165, 23.443], [0.88, 10.162, 23.439], [0.925, 6.364, 19.624], [2.632, 2.426, 21.68], [6.273, 3.908, 17.894], [4.409, 9.302, 19.798], [4.379, 7.356, 23.5], [6.134, 5.218, 19.414], [9.633, 2.429, 21.681], [0.875, 9.017, 19.796], [7.477, 6.905, 15.749], [2.556, 5.177, 19.401], [4.381, 3.546, 21.97], [4.413, 7.74, 18.131], [3.186, 8.654, 12.989], [2.484, 10.391, 19.43], [2.631, 6.206, 23.074], [6.131, 4.962, 21.486], [4.381, 2.106, 23.496], [4.383, 10.164, 23.445], [4.45, 2.825, 17.846], [7.88, 2.108, 23.494], [9.629, 10.206, 21.485], [4.392, 3.725, 19.74], [6.29, 10.278, 19.352], [9.632, 4.956, 21.484], [0.881, 2.104, 23.499], [0.885, 3.83, 19.814], [0.889, 1.934, 14.404], [0.82, 1.022, 19.37], [9.631, 6.209, 23.068], [5.911, 1.375, 18.155], [0.882, 8.792, 21.967], [2.634, 4.955, 21.489], [5.814, 6.334, 17.631], [0.978, 8.76, 15.988], [3.221, 6.244, 11.623], [7.865, 6.245, 19.439], [0.835, 2.54, 17.769], [5.796, 6.056, 11.983], [2.375, 6.325, 14.132], [6.401, 4.884, 15.827], [8.079, 9.674, 15.408], [9.362, 1.059, 17.503], [6.237, 8.335, 14.843], [5.563, 5.987, 14.064], [5.412, 10.286, 14.808], [2.41, 0.525, 13.998], [2.607, 3.871, 17.836], [2.684, 5.046, 15.835], [7.922, 7.617, 17.793], [4.19, 8.138, 16.049], [7.356, 1.177, 14.555], [2.99, 9.875, 15.925], [1.208, 0.855, 16.214]]}, "notes_on_the_results": {"known_limit": "Where our DFT code holds a lanthanide's 4f shell in the core, it uses pslibrary's PAW files with an added f projector. That projector was set by agreement with VASP, so a repeat in VASP isn't wholly independent. "}, "run_times": ["melt and quench of 2 cells with the learned potential PET-MAD, 64 runs (165 atoms): 2,097 to 5,542 s each on 4 vCPUs (AMD EPYC, Intel Xeon).", "r²SCAN relaxation in our DFT code, 128 runs (165 atoms): 341 to 6,477 s each on 16 vCPUs (AMD EPYC, Intel Xeon).", "HSE06 single point in our DFT code, 4 runs (165 atoms): 601 to 777 s each on 16 vCPUs (AMD EPYC)."]}